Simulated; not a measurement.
{"formula": "Ca5Pd6P6", "space_group": "Pmma", "property": "orbital make-up of the electronic states", "method": {"name": "r²SCAN, with Löwdin's projections of the states", "program": "our DFT code", "known_error": "In our tests on 61 crystals, our DFT code and VASP agreed within 0.05 eV on a centre and 1 point on a share nine times in ten, but another choice of orbitals often changes a share by 10 to 60% of itself, and typically moves a centre by 0.1 eV, or by 0.3 for an early metal's d and 0.7 for a metal's p."}, "notes": ["Our DFT code projects the states on free atoms' orbitals, made orthogonal by Löwdin's method, and our own script averages over energy, so counts and shares are approximate.", "A shell's centre is the mean energy of the middle 80% of its filled states, over all its element's atoms, and its marks are the means around their 10% and 90% points. Its count includes its share of the bonds, so a formally empty shell has one too.", "Energies are from the Fermi level, and states are counted down to −12 eV, or −17 for P 3p. A shell may have gaps between its marks, so its centre is a mean and needn't be a level. Weight in a distant band can pull a mark far out, and the centre too.", "Densities of states are of both spins, and are converged to about 5%, except beside narrow peaks and in dips. Those at the Fermi level are averaged over about 0.1 eV, so beside a steep edge they take in its tail.", "The rest of the states lies in shells that aren't named, such as most elements' outer s, or in no orbital, as between the atoms. Most metals' empty p shells aren't projected on, so their neighbours' counts and shares take in part of that weight.", "The empty d shell of Ca is projected on for the shares, and not for the counts.", "The d shell of Ca is wide enough to take in part of the neighbours' states, so its weight at the Fermi level can be too high."], "values": {"filled_shells": {"Pd 4d": {"electrons_per_atom": 9.3, "centre_eV": -3.47, "lower_mark_eV": -5.3, "upper_mark_eV": -1.6}, "P 3p": {"electrons_per_atom": 4.1, "centre_eV": -3.5, "lower_mark_eV": -6.0, "upper_mark_eV": -0.6}}, "states_at_the_fermi_level_per_eV_per_atom": 0.34, "mean_states_per_eV_per_atom_in_ranges_from_the_fermi_level": {"−1.5 to 0 eV": 0.51, "−0.3 to 0 eV": 0.37, "0 to 0.3 eV": 0.33, "0 to 1.5 eV": 0.25}, "shares_at_the_fermi_level_percent": {"P 3p": 44, "Pd 4d": 30, "Ca 3d": 17, "the rest": 9}, "states_at_the_fermi_level_per_eV_per_atom_of_its_element": {"Ca 3d": 0.19, "Pd 4d": 0.29, "P 3p": 0.42}}, "structure": {"cell": {"a": 8.209, "b": 4.085, "c": 19.091}, "sites": [["Ca", "2a", 0, 0, 0], ["Ca", "4i", 0.0011, 0, 0.3702], ["Ca", "4j", 0.0075, 0.5, 0.1821], ["Pd", "2d", 0, 0.5, 0.5], ["Pd", "2e", 0.25, 0, 0.1211], ["Pd", "2e", 0.25, 0, 0.5012], ["Pd", "2f", 0.25, 0.5, 0.3064], ["Pd", "2f", 0.25, 0.5, 0.6987], ["Pd", "2f", 0.25, 0.5, 0.9328], ["P", "2e", 0.25, 0, 0.2455], ["P", "2e", 0.25, 0, 0.7577], ["P", "2e", 0.25, 0, 0.8736], ["P", "2f", 0.25, 0.5, 0.0582], ["P", "2f", 0.25, 0.5, 0.4278], ["P", "2f", 0.25, 0.5, 0.5753]], "relaxed_in": "r²SCAN", "starting_structure": "a calculated one from the Materials Project"}, "ground_state": {"method": "r²SCAN", "program": "our DFT code", "energy_above_hull_meV_per_atom": 1, "magnetic_order": "none"}, "notes_on_the_results": {"notes": ["Within 1.5 eV of the Fermi level the density of states, per eV and atom and averaged over about 0.1 eV, is highest (0.63) at −0.65 eV. Within 1.5 eV of the Fermi level it is lowest (0.18) at +0.60 eV."]}, "run_times": {"this_property": ["Our DFT code, r²SCAN single point with density of states, 2 runs (34 atoms, 135 k-points, 512-point k-mesh for the density of states): 3.0 to 3.2 min each on 16 vCPUs (AMD EPYC).", "Of these, the runs added for the analysis of the shells (methods run: r²SCAN) used 47 vCPU-minutes.", "Of these, the runs added for the analysis of the Fermi level (methods run: r²SCAN) used 51 vCPU-minutes.", "A calculation may also rest on runs that weren't added for it."]}}